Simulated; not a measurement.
{"formula": "Sr2AgZn3Sn4", "space_group": "P-4m2", "property": "Bader charges", "method": {"name": "r²SCAN, with Bader's analysis of the density", "program": "our DFT code", "known_error": "In our tests on over 100 crystals, our DFT code's and VASP's mean charges of an element differed by 0.01 e in the median, and by about 0.3 e at most, in perchlorates, where our DFT code's match a calculation with all the electrons."}, "notes": ["Sites are numbered by element in the order of the structure's list, and are given only where an element's atoms differ by 0.05 e or more.", "A Bader charge is not an oxidation state: in a salt it's usually smaller, and in an alloy it also counts how the atoms share the space.", "Our own script averages the atoms' charges, and gives any maximum of the density on a bond between two like atoms of a non-metal or metalloid to those atoms.", "Electrons between the atoms, as in an electride, count as an atom's unless the density has a maximum there.", "The values leave out spin–orbit coupling."], "values": {"mean_charges_e": {"Sr": 1.41, "Ag": -0.44, "Zn": -0.14, "Sn": -0.49}, "charges_of_unlike_sites_e": {"Zn1": 0.01, "Zn2": -0.22, "Sn1": -0.39, "Sn2": -0.39, "Sn3": -0.59}, "mean_basin_volumes_Å3": {"Sr": 20.7, "Ag": 23.7, "Zn": 19.8, "Sn": 30.3}}, "structure": {"cell": {"a": 4.622, "c": 11.507}, "sites": [["Sr", "2g", 0, 0.5, 0.2436], ["Ag", "1a", 0, 0, 0], ["Zn", "1b", 0.5, 0.5, 0], ["Zn", "2g", 0, 0.5, 0.6388], ["Sn", "1c", 0.5, 0.5, 0.5], ["Sn", "1d", 0, 0, 0.5], ["Sn", "2g", 0, 0.5, 0.8658]], "relaxed_in": "r²SCAN", "starting_structure": "a calculated one from the Alexandria database"}, "ground_state": {"method": "r²SCAN", "program": "our DFT code", "energy_above_hull_meV_per_atom": 2, "magnetic_order": "none"}, "run_times": {"this_property": ["Our DFT code, r²SCAN single point with Bader charges (10 atoms, 384 k-points): 47 s on 4 vCPUs (AMD EPYC)."]}}